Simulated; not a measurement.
{"material": "amorphous SiO₂/largely crystalline HfO₂ with an oxide layer of 50% Nb and 50% Ti", "family": "dipole layers between amorphous silica and largely crystalline hafnia", "design": {"dopant": "Nb", "codopant": "Ti", "share": 50}, "added_cations_1e14_per_cm2": {"Nb": 3.63, "Ti": 3.63}, "method": "Learned potentials made this structure. NEP89 quenched the two films, and PET-MAD relaxed them, and then, with every mass set to 25 u, melted the middle of the stack at 5000 K, held it at 3200 K for 4.5 ps, cooled it to 1400 K in 9 ps and then to 100 K, and relaxed it. r²SCAN at 500 eV (PAW, Γ point, dipole correction) then relaxed it for up to 12 steps, towards 0.12 eV/Å. Atoms tagged 0 stayed where the potentials put them, and those tagged 2 moved as one body. The undoped stacks' and crystalline oxides' values were calculated beforehand in the DFT code, with the same PAW files. A threshold shift is the vacuum step of a blank, which is the same stack with a layer of HfO₂, less this stack's.", "check_against_measurements": "This method missed its check: for six elements, differences between mean shifts were 0.32 V off, where 0.25 was allowed and predicting no change gives 0.44. That supports a large change's direction, and not its size. The other quantities are unchecked. No measured shift was compared for Nb. Measured with Ti alone, in other stacks: about +0.25 V for 1 nm of its oxide (Maeng et al., Applied Physics Letters 96, 082905, 2010).", "limits": "There is no silicon channel, gate metal or fixed charge, and the layer was put at the interface by hand. The potentials have no explicit long-range electrostatics. PET-MAD's energies favour large dipoles more than r²SCAN's do, so it probably exaggerates differences between layers. The slab's free faces can set its gap. The melt's height is fixed by an assumed volume for each oxide, which the added thickness mostly repeats.", "note": "This is one small glass. Its step scatters from glass to glass by 0.6 to 1.2 V, depending on the layer, so only the mean of many is a prediction. A state's shares are as the DFT code divides it among the atoms, and another division would give other shares.", "zero_of_the_shifts": "The blank only adds HfO₂ to HfO₂, which should shift nothing, yet its vacuum step lies 0.26 ± 0.05 V from that of the stack with no layer, for an unknown cause. So the zero of these shifts is unsure by about that much, and those from the blank were mostly more negative than the measured ones. This layer's mean shift is negative from the blank and positive from the stack with no layer, so the calculation doesn't show which way it moves a threshold.", "threshold_shift_of_all_cells_V": {"mean": -0.101, "standard_error": 0.06, "cells": 127, "mean_from_the_stack_with_no_layer": 0.162}, "r2SCAN": {"vacuum_step_hafnia_less_silica_eV": -1.924, "slab_gap_eV": 2.731, "highest_filled_state_shares": {"Si": 0.01, "O": 0.92, "Hf": 0.0, "Nb": 0.0, "Ti": 0.07}, "lowest_empty_state_shares": {"Si": 0.01, "O": 0.22, "Hf": 0.02, "Nb": 0.07, "Ti": 0.67}, "threshold_shift_V": 0.071, "largest_force_left_eV_per_angstrom": 1.416, "dopants": {"Nb": {"effective_coordination_number": 5.27, "oxygen_bond_angstrom": 1.949, "share_of_its_oxygens_on_Si": 0.37, "share_of_its_oxygens_on_Hf": 0.37}, "Ti": {"effective_coordination_number": 4.09, "oxygen_bond_angstrom": 1.848, "share_of_its_oxygens_on_Si": 0.56, "share_of_its_oxygens_on_Hf": 0.28}}, "Si_O_Si_bridges": 40, "oxygens_on_one_Si": 16, "O_O_bonds": 0}, "structure_from_the_learned_potentials": {"cell_angstrom": [10.5, 10.5, 29.0], "elements": "Si Si Si O O O O O Si O O O O O O O O O Si O Si O O O Si O O O O O Si O Si O O Si Si O Si Si Si O O O Si O O O Si O O Si O Si Si O O O O O O O O Si O O O Si Si O Si Si Hf O O Hf Hf O Hf O O O O O O Hf O Hf O Hf Hf O O Hf Hf O O O O Hf O O Hf O O O O Hf Hf Hf O Hf O O O O O Hf O O O O O Hf O Hf Hf O Hf O O O Hf O Hf O O O O O Hf O O O Nb O O O O Ti Ti O O O O Ti O Ti O Nb O O O Nb Nb O O O O O", "tags": "10100011001001011011010010101011010110001111011001101101000110010101100012212221222112122222121212221112112111221111212111212122111122222121112111111111111111111111111111", "positions_angstrom": [[5.145, 8.614, 11.244], [5.356, 6.507, 5.752], [5.332, 2.066, 9.066], [4.18, 5.397, 5.591], [1.628, 4.806, 5.52], [1.114, 8.47, 7.686], [4.428, 3.336, 9.569], [8.526, 3.225, 11.46], [8.049, 5.33, 5.964], [6.78, 2.412, 8.417], [1.273, 1.081, 15.19], [6.089, 2.103, 5.9], [2.906, 4.525, 7.815], [5.045, 0.993, 15.231], [0.042, 10.028, 5.887], [6.791, 5.088, 11.447], [6.849, 2.889, 15.132], [6.75, 5.894, 5.159], [2.674, 6.384, 9.844], [6.29, 9.624, 11.766], [1.043, 8.726, 6.094], [5.469, 8.094, 9.704], [2.514, 9.02, 5.535], [9.442, 9.755, 8.22], [0.865, 1.133, 9.353], [4.476, 9.098, 7.438], [9.574, 2.396, 15.802], [7.927, 3.803, 6.472], [9.796, 10.382, 15.101], [8.487, 1.21, 6.669], [8.412, 4.793, 11.183], [2.151, 2.166, 9.371], [0.017, 8.71, 8.844], [9.392, 5.492, 12.297], [3.513, 2.834, 5.878], [10.281, 1.388, 14.656], [9.318, 1.842, 11.652], [0.571, 7.324, 5.434], [4.574, 1.642, 6.251], [4.758, 7.742, 8.272], [6.377, 1.478, 14.43], [9.912, 1.84, 13.173], [5.683, 1.159, 10.331], [6.104, 1.617, 12.85], [0.358, 5.767, 5.872], [10.434, 1.744, 10.52], [0.921, 9.985, 9.681], [5.62, 6.753, 7.335], [9.351, 6.058, 8.398], [1.551, 7.416, 10.35], [8.849, 5.102, 9.636], [4.083, 9.208, 5.857], [2.11, 4.83, 10.01], [10.118, 5.355, 13.758], [9.804, 0.37, 7.091], [9.647, 7.431, 9.225], [4.896, 7.964, 5.133], [0.142, 5.61, 7.493], [4.504, 1.344, 7.856], [8.18, 0.729, 11.427], [0.914, 9.722, 12.505], [0.369, 1.413, 7.796], [4.37, 0.25, 5.434], [2.848, 3.628, 9.19], [9.456, 5.36, 5.137], [0.215, 6.781, 14.239], [3.315, 7.041, 8.438], [1.775, 7.221, 14.447], [6.574, 0.684, 11.586], [8.207, 6.273, 7.284], [3.06, 4.377, 6.192], [7.349, 2.369, 6.881], [6.234, 7.558, 18.424], [9.852, 5.186, 23.811], [6.355, 7.993, 23.866], [8.071, 10.02, 19.784], [1.106, 9.144, 23.435], [9.854, 10.436, 23.812], [8.103, 3.893, 23.44], [2.9, 3.749, 19.667], [1.104, 7.674, 22.045], [1.102, 5.15, 21.853], [2.853, 5.186, 23.806], [0.874, 4.292, 13.91], [4.938, 0.852, 18.06], [2.854, 1.31, 22.336], [1.06, 3.198, 18.165], [8.106, 9.143, 23.44], [6.351, 2.743, 23.867], [6.353, 1.307, 22.342], [1.103, 3.894, 23.435], [8.101, 2.422, 22.053], [6.49, 3.764, 19.917], [2.855, 6.56, 22.337], [8.18, 5.007, 19.688], [4.612, 10.399, 21.854], [6.244, 6.79, 16.499], [2.855, 7.996, 23.862], [4.609, 5.15, 21.855], [4.604, 3.894, 23.437], [3.85, 4.378, 13.126], [9.855, 6.279, 20.222], [1.125, 10.157, 19.706], [8.104, 7.673, 22.051], [2.866, 0.185, 16.87], [8.039, 8.439, 18.546], [8.103, 5.147, 21.856], [2.813, 7.423, 18.678], [9.883, 7.533, 18.438], [2.974, 2.432, 17.919], [4.606, 7.674, 22.048], [9.852, 1.308, 22.339], [6.553, 9.498, 16.653], [6.306, 1.063, 20.241], [9.943, 9.015, 19.919], [6.433, 6.31, 20.078], [8.103, 10.398, 21.857], [6.418, 2.227, 18.603], [6.353, 5.184, 23.814], [9.924, 1.068, 20.189], [2.851, 8.94, 20.067], [8.062, 3.425, 17.789], [1.102, 10.399, 21.853], [9.8, 2.184, 18.467], [9.857, 7.996, 23.863], [4.508, 10.172, 19.74], [4.608, 9.144, 23.437], [1.102, 2.423, 22.046], [1.102, 4.764, 19.698], [4.779, 3.382, 18.122], [6.178, 9.058, 19.925], [8.467, 6.062, 18.054], [6.355, 6.558, 22.34], [4.604, 2.424, 22.047], [9.853, 6.559, 22.338], [6.354, 10.434, 23.816], [2.855, 10.436, 23.805], [9.768, 3.722, 19.838], [2.852, 2.746, 23.861], [2.801, 6.206, 20.272], [4.645, 4.802, 19.715], [2.806, 1.032, 19.87], [9.854, 2.746, 23.864], [7.53, 0.396, 14.651], [5.983, 7.363, 14.812], [5.382, 7.47, 12.456], [4.525, 8.628, 15.128], [2.584, 6.008, 15.221], [3.716, 9.318, 11.298], [8.273, 3.664, 15.894], [2.616, 4.3, 14.6], [8.073, 0.92, 18.303], [9.717, 8.745, 16.689], [5.839, 5.683, 14.071], [8.946, 4.937, 14.836], [8.134, 9.459, 15.666], [4.0, 6.13, 10.827], [1.984, 8.729, 11.734], [2.5, 7.47, 13.058], [5.099, 5.521, 12.234], [1.76, 8.53, 15.424], [4.474, 6.241, 18.358], [4.432, 8.74, 18.038], [4.59, 10.058, 16.378], [0.883, 9.924, 16.306], [2.92, 3.276, 16.053], [1.136, 6.204, 18.278], [1.3, 8.752, 18.084], [0.51, 0.607, 17.916], [7.679, 8.128, 14.514]]}, "structure_after_r2SCAN": {"cell_angstrom": [10.5, 10.5, 29.0], "elements": "Si Si Si O O O O O Si O O O O O O O O O Si O Si O O O Si O O O O O Si O Si O O Si Si O Si Si Si O O O Si O O O Si O O Si O Si Si O O O O O O O O Si O O O Si Si O Si Si Hf O O Hf Hf O Hf O O O O O O Hf O Hf O Hf Hf O O Hf Hf O O O O Hf O O Hf O O O O Hf Hf Hf O Hf O O O O O Hf O O O O O Hf O Hf Hf O Hf O O O Hf O Hf O O O O O Hf O O O Nb O O O O Ti Ti O O O O Ti O Ti O Nb O O O Nb Nb O O O O O", "tags": "10100011001001011011010010101011010110001111011001101101000110010101100012212221222112122222121212221112112111221111212111212122111122222121112111111111111111111111111111", "positions_angstrom": [[5.055, 8.7, 11.178], [5.356, 6.507, 5.752], [5.309, 2.113, 9.049], [4.18, 5.397, 5.591], [1.628, 4.806, 5.52], [1.114, 8.47, 7.686], [4.4, 3.391, 9.559], [8.343, 3.21, 11.338], [8.049, 5.33, 5.964], [6.78, 2.412, 8.417], [1.098, 1.128, 14.993], [6.089, 2.103, 5.9], [2.906, 4.525, 7.815], [4.898, 1.096, 15.077], [0.042, 10.028, 5.887], [6.714, 5.135, 11.094], [6.715, 3.099, 15.2], [6.75, 5.894, 5.159], [2.552, 6.464, 9.787], [6.085, 9.746, 11.87], [1.043, 8.726, 6.094], [5.477, 8.16, 9.684], [2.514, 9.02, 5.535], [9.442, 9.755, 8.22], [0.835, 1.202, 9.35], [4.476, 9.098, 7.438], [9.44, 2.506, 15.7], [7.927, 3.803, 6.472], [9.608, 10.469, 14.851], [8.487, 1.21, 6.669], [8.31, 4.763, 10.995], [2.108, 2.232, 9.435], [0.017, 8.71, 8.844], [9.254, 5.505, 12.096], [3.513, 2.834, 5.878], [10.094, 1.514, 14.539], [9.172, 1.866, 11.556], [0.571, 7.324, 5.434], [4.574, 1.642, 6.251], [4.758, 7.742, 8.272], [6.269, 1.717, 14.438], [9.75, 1.952, 13.056], [5.604, 1.244, 10.357], [6.089, 1.817, 12.842], [0.358, 5.767, 5.872], [10.294, 1.78, 10.435], [0.912, 10.048, 9.685], [5.62, 6.753, 7.335], [9.351, 6.058, 8.398], [1.42, 7.551, 10.161], [8.89, 4.988, 9.51], [4.083, 9.208, 5.857], [2.01, 4.898, 9.982], [10.043, 5.358, 13.506], [9.804, 0.37, 7.091], [9.562, 7.456, 9.193], [4.896, 7.964, 5.133], [0.142, 5.61, 7.493], [4.504, 1.344, 7.856], [8.065, 0.715, 11.416], [0.914, 9.962, 12.412], [0.369, 1.413, 7.796], [4.37, 0.25, 5.434], [2.803, 3.693, 9.209], [9.456, 5.36, 5.137], [0.131, 6.788, 13.968], [3.315, 7.041, 8.438], [1.694, 7.234, 14.081], [6.463, 0.778, 11.629], [8.207, 6.273, 7.284], [3.06, 4.377, 6.192], [7.349, 2.369, 6.881], [5.916, 7.383, 17.901], [9.657, 4.883, 23.305], [6.161, 7.69, 23.361], [7.9, 9.677, 19.271], [0.911, 8.841, 22.93], [9.659, 10.133, 23.306], [7.908, 3.591, 22.934], [2.755, 3.49, 19.166], [0.909, 7.372, 21.539], [0.908, 4.847, 21.347], [2.658, 4.884, 23.301], [0.821, 4.324, 13.554], [4.709, 0.653, 17.676], [2.659, 1.008, 21.831], [0.884, 2.932, 17.747], [7.911, 8.84, 22.934], [6.156, 2.441, 23.362], [6.158, 1.004, 21.836], [0.908, 3.592, 22.929], [7.907, 2.12, 21.548], [6.258, 3.475, 19.569], [2.66, 6.258, 21.831], [8.006, 4.671, 19.161], [4.417, 10.097, 21.348], [6.172, 6.641, 16.028], [2.66, 7.694, 23.356], [4.414, 4.848, 21.349], [4.409, 3.591, 22.931], [3.844, 4.311, 12.843], [9.594, 6.02, 19.658], [0.934, 9.865, 19.258], [7.91, 7.37, 21.545], [2.658, 0.118, 16.511], [7.843, 7.98, 18.056], [7.908, 4.844, 21.351], [2.604, 7.169, 18.176], [9.746, 7.248, 17.865], [2.818, 2.25, 17.406], [4.412, 7.372, 21.543], [9.657, 1.005, 21.834], [6.256, 9.31, 16.323], [6.162, 0.749, 19.766], [9.752, 8.698, 19.379], [6.29, 6.018, 19.483], [7.908, 10.095, 21.351], [6.238, 1.972, 18.194], [6.158, 4.882, 23.308], [9.68, 0.737, 19.732], [2.652, 8.642, 19.602], [7.892, 3.151, 17.704], [0.907, 10.097, 21.347], [9.62, 1.958, 18.081], [9.662, 7.693, 23.357], [4.268, 9.922, 19.276], [4.413, 8.841, 22.932], [0.907, 2.12, 21.54], [0.946, 4.49, 19.208], [4.663, 3.169, 17.646], [5.973, 8.797, 19.404], [8.533, 5.479, 17.289], [6.16, 6.255, 21.835], [4.41, 2.122, 21.542], [9.658, 6.256, 21.833], [6.16, 10.131, 23.31], [2.66, 10.134, 23.3], [9.646, 3.45, 19.497], [2.657, 2.444, 23.355], [2.612, 5.931, 19.764], [4.492, 4.558, 19.211], [2.602, 0.743, 19.502], [9.659, 2.443, 23.358], [7.373, 0.609, 14.746], [5.978, 7.452, 14.394], [5.311, 7.478, 12.295], [4.422, 8.606, 14.624], [2.557, 6.038, 14.829], [3.633, 9.415, 11.138], [8.21, 3.964, 15.897], [2.553, 4.315, 14.228], [7.915, 0.548, 17.759], [9.544, 8.667, 16.267], [5.898, 5.699, 13.717], [8.912, 4.914, 14.604], [7.976, 9.547, 15.53], [3.889, 6.22, 10.738], [1.872, 8.96, 11.548], [2.329, 7.51, 12.675], [5.072, 5.493, 11.984], [1.728, 8.542, 15.043], [4.28, 6.029, 17.845], [4.138, 8.563, 17.526], [4.366, 9.964, 15.942], [0.719, 9.875, 15.891], [2.798, 3.294, 15.679], [0.969, 5.932, 17.771], [1.111, 8.501, 17.598], [0.328, 0.366, 17.543], [7.622, 8.315, 14.209]]}, "run_times": ["melt and quench of 2 cells with the learned potential PET-MAD, 64 runs (170 atoms): 3,146 to 6,176 s each on 4 vCPUs (AMD EPYC, Intel Xeon).", "r²SCAN relaxation, 128 runs (170 atoms): 121 to 944 s each on 16 vCPUs (AMD EPYC, Intel Xeon).", "HSE06 single point, 4 runs (170 atoms): 525 to 1,645 s each on 16 vCPUs (AMD EPYC, Intel Xeon)."]}